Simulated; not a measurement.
{"formula": "Rb2Mg5As4", "space_group": "Cmcm", "property": "point defect", "of": {"defect": "V on Mg's site", "site": ["Mg", "8f", 0, 0.3588, 0.6093]}, "method": {"name": "r²SCAN+rVV10 supercell at one k-point, searched from several starting structures in PBEsol, corrected for its size, and set against HSE06's band edges", "program": "VASP 6.6.1, with our DFT code for the band edges and the permittivity, and pydefect 0.10.1 for the correction", "known_error": "Twenty-nine levels of Ti to Cu, nearly all in tetrahedral semiconductors, were 0.2 eV from measured ones on average, but both in gaps of over 3.5 eV were 0.8 too high; formation energies were 0.5 eV off for Schottky and Frenkel pairs, nearly all in halides, and a like calculation of neutral oxygen vacancies was 0.8 eV off."}, "notes": ["Charges from +3 to −3 were calculated, in a supercell of 66 atoms whose images lie 12.2 Å apart. There, at one mean-value k-point, away from Γ, VASP relaxed 41 defect structures with PBEsol, and then, with r²SCAN+rVV10, the best at each charge that the defect held. A relaxation stops, often at its first step in the second functional, once it is predicted to gain under 4 meV more in the first or 8 meV in the second, and that gain is counted. One that runs out of steps may have up to 50 meV left. The size correction (after Kumagai and Oba) uses a static permittivity of 11.1 to 12.8 by axis. Of three sites it is on the one that is lowest at a charge of +3, by 0.09 and 0.42 eV in PBEsol. Its other charges were started only there, and on another site its levels may differ.", "Where V has a partly filled d or f shell, its levels are less sure, since r²SCAN misplaces such a shell.", "Only the nearest neighbours are listed, so longer bonds may be left out.", "The remaining notes are on the crystal's structure and ground state.", "The gap in r²SCAN+rVV10 is typically 20 to 30% too narrow, by our tests."], "caution": "Some of these results are doubtful; see the notes after them.", "values": {"host_band_gap_eV": 2.1, "stable_charges": [2, 1, 0, -1], "transition_levels": [{"charges": "+2/+1", "above_valence_band_eV": 0.31, "below_conduction_band_eV": 1.79}, {"charges": "+1/0", "above_valence_band_eV": 0.76, "below_conduction_band_eV": 1.35}, {"charges": "0/-1", "above_valence_band_eV": 1.98, "below_conduction_band_eV": 0.13}], "formation_energy_with_fermi_level_at_valence_band_top_eV": {"+3": 0.42, "+2": 0.1, "+1": 0.41, "0": 1.17, "-1": 3.15, "-2": 5.92}, "formation_energy_with_fermi_level_in_mid_gap_eV": 1.17, "growth_for_these_energies": {"favours_the_defect": "most", "chemical_potentials_from_elements_at_0_K_eV": {"V": -0.42, "Mg": -0.74}, "in_equilibrium_with": ["solid RbMgAs (structure by analogy)", "solid V₄As₃ from the Materials Project", "solid V₃As from the Materials Project"]}, "unpaired_electrons": {"+2": 1, "+1": 2, "0": 3, "-1": 4}, "capture_of_a_carrier": {"charge_before": 1, "captures": "electron", "zero_phonon_line_eV": 1.34, "relaxation_energy_eV": 0.27, "mean_phonon_energy_meV": 29, "huang_rhys_factor": 9.4, "classical_barrier_to_nonradiative_capture_eV": 1.07, "emission_peak_if_radiative_eV": 1.07, "emission_width_at_300_K_eV": 0.29}}, "structure": {"cell": {"a": 12.218, "b": 7.332, "c": 12.309}, "sites": [["Rb", "8e", 0.2123, 0, 0], ["Mg", "4c", 0, 0.0061, 0.25], ["Mg", "8f", 0, 0.3588, 0.6093], ["Mg", "8g", 0.1441, 0.3741, 0.25], ["As", "8f", 0, 0.2726, 0.0964], ["As", "8g", 0.1567, 0.7452, 0.25]], "relaxed_in": "r²SCAN+rVV10", "starting_structure": "a guess, made by putting other elements into another crystal's structure, and relaxing or resizing it with learned potentials"}, "ground_state": {"method": "r²SCAN+rVV10", "program": "our DFT code", "energy_above_hull_meV_per_atom": 0, "magnetic_order": "none"}, "notes_on_the_results": {"notes": ["Aligned by the mean electrostatic potential, HSE06's valence-band top lies 0.23 eV below r²SCAN+rVV10's, and its conduction-band bottom 0.08 eV below r²SCAN+rVV10's, whose gap is 1.95 eV with the supercell's settings. Unless it is said below, a deep level stays put while those edges move, so its depth changes by that edge's shift.", "At a charge of +2, with one unpaired electron and 81% of the atoms' spin on one V, it has 4 As at 2.46 to 2.53 Å and 2 Mg at 3.18 Å, where Mg had 4 As at 2.61 to 2.71 Å and 2 Mg at 3.15 Å. At a charge of +1, with two unpaired electrons and 90% of the atoms' spin on one V, it has 4 As at 2.56 to 2.59 Å and 2 Mg at 3.11 Å, where Mg had 4 As at 2.61 to 2.71 Å and 2 Mg at 3.15 Å. At a charge of 0, with three unpaired electrons and 95% of the atoms' spin on one V, it has 4 As at 2.63 to 2.67 Å and 2 Mg at 3.06 Å, where Mg had 4 As at 2.61 to 2.71 Å and 2 Mg at 3.15 Å. At a charge of −1, with four unpaired electrons and 92% of the atoms' spin on one V, it has 4 As at 2.67 to 2.72 Å and 3 Mg at 2.99 to 3.08 Å, where Mg had 4 As at 2.61 to 2.71 Å and 3 Mg at 3.15 to 3.19 Å.", "At a charge of +1 the defect can capture an electron from the conduction-band bottom, which frees 1.34 eV. The atoms then move, by 2.0 amu^½ Å in mass-weighted distance, and give 0.27 eV to phonons, so the emission peaks at 1.07 eV. Of that relaxation, 0.10 eV is the correction for the cell's size, mostly for the ions' polarisation beyond it. The motion and its forces are only those within the cell. By the forces that set off that motion, the phonons' mean energy is 29 meV, and so the Huang–Rhys factor is 9.4. That makes the band 0.21 eV wide at half its height in the cold, and 0.29 eV at 300 K. The two states' parabolas cross 1.1 eV up, which is the classical barrier to capture without light. Any error in HSE06's gap passes into these energies. Stiff modes rule the phonons' mean energy, so the Huang–Rhys factor is a lower bound. This isn't the light of a transition within V's own d or f shells, which wasn't calculated. In our tests in GaN, this method's emission peaks were 0.15 to 0.9 eV too low.", "With the Fermi level at the valence-band top, the formation energy is 10.98 eV at a charge of −3. By these runs that charge is never stable, and in a larger cell the defect may not keep it."]}, "run_times": {"this_property": ["Our DFT code, r²SCAN single point (22 atoms, 16 k-points): 16 s on 4 vCPUs (Intel Xeon).", "Our DFT code, r²SCAN single point (22 atoms, 81 k-points): 9 s on 16 vCPUs (AMD EPYC).", "Our DFT code, r²SCAN single point with band energies, 2 runs (22 atoms, 16 k-points): 6 s (bands at 17 k-points) and 18 s (bands at 43 k-points) on 16 vCPUs.", "Our DFT code, r²SCAN single point with band energies, 2 runs (22 atoms): 28 s (16 k-points, bands at 8 k-points) and 37 s (32 k-points, bands at 4 k-points) on 4 vCPUs (Intel Xeon).", "Our DFT code, HSE06 single point with band energies (22 atoms, 24 k-points, bands at 1 k-point): 1.9 min on 32 vCPUs (Intel Xeon).", "Our DFT code, r²SCAN DFPT Γ-point phonons, permittivity and Born charges with their ground state (22 atoms, 32 k-points, further k-points of its own for the field's response): 2.5 min on 16 vCPUs (AMD EPYC).", "pydefect, finite-size charge corrections, 45 runs: 2 to 3 s each on 4 vCPUs, summing to 1.8 min.", "Its runs, timed or not, include those on the perfect crystal, and any on an element, but not those behind its hull of competing phases."]}}